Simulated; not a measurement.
{"formula": "BaLaAgSe3", "space_group": "Pnma", "property": "relaxed structure and formation energy", "method": {"name": "r²SCAN+rVV10", "program": "dft"}, "notes": ["A learned potential took the relaxation's first steps, and DFT finished it. No distortion of lower symmetry was looked for, except any that an order of spins or orbitals brings, so the crystal may be unstable against one.", "The hull is built from a list of measured and predicted phases of these elements, in the same method. Most of those were relaxed by a learned potential and then loosely by DFT, which in a few left the potential's cell as it was.", "In our tests the cohesive energies of 22 transition metals missed by 0.4 eV per atom on average, and a compound carries its elements' errors in proportion.", "A label such as Se1 counts that element's sites, in the structure's order.", "r²SCAN+rVV10 puts Cu's and Ag's filled d levels too high, so such a compound's gap is typically 0.6 to 1.1 eV too narrow, and can close."], "values": {"formation_energy_eV_per_atom": -1.84, "energy_above_hull_meV_per_atom": 26, "cohesive_energy_eV_per_atom": 4.79, "band_gap_eV": 1.62, "gap_is_direct": true, "least_direct_gap_eV": 1.62, "density_g_per_cm3": 6.19, "volume_Å3_per_atom": 27.75, "magnetic_order": "none", "dimensions_of_bonding": 3, "is_polar": false, "nearest_neighbours_Å": {"Ag–Se": 2.6, "La–Se": 3.05, "Ba–Se": 3.26}, "neighbours": {"Ag": "4 Se (2 at 2.60, 1 at 2.61 and 1 at 2.66 Å) [AgSe₄ tetrahedron, angles 105 to 121°]", "Ba": "7 Se at 3.26 to 3.45 Å [1 more Se at 4.02 Å]", "La": "7 Se at 3.05 to 3.23 Å", "Se1": "1 Ag at 2.61 Å, 2 La at 3.10 Å and 3 Ba (1 at 3.26 and 2 at 3.37 Å)", "Se2": "2 Ag at 2.60 Å (121° apart), 2 La at 3.16 and 3.20 Å and 2 Ba at 3.28 Å", "Se3": "1 Ag at 2.66 Å, 3 La (2 at 3.05 and 1 at 3.23 Å) and 2 Ba at 3.45 Å"}, "shortest_distances_of_other_pairs_Å": {"Ag–Ba": 3.55, "Ag–La": 3.8}, "lowest_mixture_of_other_formulas": [{"formula": "BaLa2Se4", "space_group": "I-42d", "share_of_atoms": 0.467, "formation_energy_eV_per_atom": -2.383, "structure_is_from": "the Materials Project"}, {"formula": "Ba2LaAg5Se6", "space_group": "C2/m", "share_of_atoms": 0.467, "formation_energy_eV_per_atom": -1.209, "structure_is_from": "OQMD"}, {"formula": "BaSe", "space_group": "Fm-3m", "share_of_atoms": 0.067, "formation_energy_eV_per_atom": -2.395, "structure_is_from": "the Materials Project"}], "energy_above_that_mixture_meV_per_atom": -4}, "structure": {"cell": {"a": 11.856, "b": 4.519, "c": 12.429}, "sites": [["Ag", "4c", 0.2461, 0.25, 0.2159], ["Ba", "4c", 0.3122, 0.25, 0.5029], ["La", "4c", 0.4896, 0.25, 0.8145], ["Se", "4c", 0.0386, 0.25, 0.1455], ["Se", "4c", 0.2233, 0.25, 0.815], ["Se", "4c", 0.3996, 0.25, 0.0595]], "relaxed_in": "r²SCAN+rVV10", "before_relaxation": {"source": "a calculated one from the Open Quantum Materials Database", "space_group": "Pnma", "cell": {"a": 11.898, "b": 4.548, "c": 12.592}, "sites": [["Ag", "4c", 0.2475, 0.25, 0.2153], ["Ba", "4c", 0.3122, 0.25, 0.5033], ["La", "4c", 0.4901, 0.25, 0.8133], ["Se", "4c", 0.0379, 0.25, 0.1471], ["Se", "4c", 0.2241, 0.25, 0.8165], ["Se", "4c", 0.4021, 0.25, 0.0606]]}}, "notes_on_the_results": {"notes": ["Through its 4 Se, Ag shares edges with 3 Ba and 4 La, and corners with 2 Ag (Ag–Se–Ag 121°), 3 Ba and 1 La. Through its 7 Se, Ba shares faces with 2 Ba, edges with 3 Ag, 2 Ba and 6 La, and corners with 3 Ag and 4 La. Through its 7 Se, La shares edges with 4 Ag, 6 Ba and 4 La, and corners with 1 Ag, 4 Ba and 2 La.", "The formation energy is relative to fcc Ag, bcc Ba, double hcp La and trigonal Se.", "The crystal lies 26 meV per atom above another structure of this formula, one built by analogy with a form of BaYAgSe₃, in space group Cmcm. That structure has a formation energy of −1.865 eV per atom and 28.6 Å³ per atom, and is listed with 12 atoms in its primitive cell. On its own mesh of k-points, that structure's gap is 1.9 eV in r²SCAN+rVV10.", "No moments survive from a start with parallel spins.", "The band gap is direct, at Γ."], "on_the_method": {"known_error": "On compounds with a large volume per atom in our tests, it missed measured formation enthalpies by 0.06 eV per atom and volumes by 1.7% on average. Its competing phases and elements may have used any of our builds. Put on one zero, their energies agreed within 0.13 meV per atom in nine of ten, but about one magnetic run in fifty ended in another state."}}, "run_times": {"relaxation_and_ground_state": ["The learned potential PET-MAD, first guess at the structure, which DFT may not use (24 atoms): 12 s on 4 vCPUs (AMD EPYC).", "r²SCAN+rVV10 single point, 2 runs (24 atoms): 9 s (16 k-points, spin-polarised) and 25 s (72 k-points) on 16 vCPUs.", "r²SCAN+rVV10 relaxation (24 atoms, 16 k-points, 6 steps): 26 s on 16 vCPUs (Intel Xeon).", "r²SCAN+rVV10 single point with band energies, 2 runs (24 atoms, 20 k-points): 16 s (bands at 45 k-points) and 17 s (bands at 4 k-points) on 16 vCPUs.", "Together these used 26 vCPU-minutes."]}}